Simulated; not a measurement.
{"formula": "ZnMn4F10", "space_group": "R-3m", "property": "magnetocrystalline anisotropy and orbital moments", "method": {"name": "r²SCAN with spin–orbit coupling, by second variation with a local stand-in for r²SCAN's exchange–correlation kernel in the spins' response", "program": "dft", "known_error": "On insulators with first-row d³ or high-spin d⁵ ions in our tests, it missed the measured anisotropy by up to 0.35 meV per magnetic atom."}, "notes": ["These values belong to the calculated collinear order, which may well not be the real one, and another order would have others.", "The finest k-mesh has 392 points, with 185 empty bands and a smearing of 0.05 eV.", "The anisotropy is for 0 K, and includes the dipolar energy.", "The remaining notes are on the crystal's structure and ground state.", "In our tests on five chlorides and bromides, the gap in r²SCAN with a U was up to 1.5 eV too narrow. We have tested no fluoride, whose gap may be several eV too narrow.", "r²SCAN+U can choose the wrong magnetic order, or give one to a crystal that really has none."], "caution": "Some of these results are doubtful; see the notes after them.", "values": {"anisotropy_constant_MJ_per_m3": 0.05, "anisotropy_energy_meV_per_magnetic_atom": 0.013, "easy_axis": "a", "hard_axis": "[0.50 1 −0.04]", "direction_is_clear_of_the_known_error": false}, "structure": {"cell": {"a": 3.644, "c": 44.204}, "sites": [["Zn", "3a", 0, 0, 0], ["Mn", "6c", 0, 0, 0.2006], ["Mn", "6c", 0, 0, 0.398], ["F", "6c", 0, 0, 0.0475], ["F", "6c", 0, 0, 0.1497], ["F", "6c", 0, 0, 0.2516], ["F", "6c", 0, 0, 0.3484], ["F", "6c", 0, 0, 0.449]], "relaxed_in": "r²SCAN+U (U = 1.7 eV on Mn)", "starting_structure": "a calculated one from the Alexandria database"}, "ground_state": {"method": "r²SCAN+U", "program": "dft", "energy_above_hull_meV_per_atom": 50, "magnetic_order": "antiferromagnetic"}, "notes_on_the_results": {"notes": ["In the calculated order, spins are opposed in 2/3 of the Mn1–Mn1 pairs at 3.64 Å and in 2/3 of the Mn2–Mn2 pairs at 3.64 Å. An element's sites are numbered as they come in the structure. The real crystal's pattern can be another.", "Spin–orbit coupling is added to the collinear state by second variation. In r²SCAN the spin moments within atomic spheres are Mn1 ±4.37, Mn2 ±4.34 μB. This calculation leaves out the U, so its moments and gap differ from the ground state's. Without spin–orbit coupling, and on a rough k-mesh, the gap is about 3.0 eV.", "The easiest direction comes out as a. Spins along [0.50 1 0.14] cost 0.0131 meV per magnetic atom more, and along [0.50 1 −0.04], the hardest, 0.1186. The barrier between the first two is K = 0.050 MJ/m³. K is less than semilocal functionals usually miss by in an insulator, so which direction is easier isn't settled. The order has less symmetry than the crystal, and this is for the domain whose spins are reversed by the shortest step along [110] and kept by that along a.", "In meV per magnetic atom, the energy along [0.50 1 0.14] less that along a is made of −0.0014 from spin–orbit coupling in second variation and +0.0145 from the dipolar fields of every atom's moment, an anion's too (without a sample's shape). Half the change in each element's spin–orbit energy is Zn −0.0005, Mn −0.0007, F −0.0003. That splits what two elements cause together equally between them, and would add up to the first part if second order were exact.", "Orbital moments within atomic spheres are all under 0.002 μB.", "The remaining notes are on the crystal's structure and ground state.", "In rougher runs, whose k-points may differ, another magnetic order lies only 2.5 meV per Mn above the one that is given, and has a gap in r²SCAN+U that is about 0.4 eV narrower."]}, "run_times": {"this_property": ["r²SCAN single point with force-theorem magnetic anisotropy, 2 runs (30 atoms, 49 k-points, spin-polarised): 83 s and 4.0 min (392-point k-mesh for the non-self-consistent bands) on 16 vCPUs (AMD EPYC).", "pymatgen, Ewald sums of magnetic dipoles: 1 s on 4 vCPUs (AMD EPYC).", "Together these used 86 vCPU-minutes."]}}